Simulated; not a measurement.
{"formula": "Sr3Pd3Al8", "space_group": "Immm", "property": "orbital make-up of the electronic states", "method": {"name": "r²SCAN, with Löwdin's projections of the states", "program": "our DFT code", "known_error": "In our tests on 61 crystals, our DFT code and VASP agreed within 0.05 eV on a centre and 1 point on a share nine times in ten, but another choice of orbitals often changes a share by 10 to 60% of itself, and typically moves a centre by 0.1 eV, or by 0.3 for an early metal's d and 0.7 for a metal's p."}, "notes": ["Our DFT code projects the states on free atoms' orbitals, made orthogonal by Löwdin's method, and our own script averages over energy, so counts and shares are approximate.", "A shell's centre is the mean energy of the middle 80% of its filled states, over all its element's atoms, and its marks are the means around their 10% and 90% points. Its count includes its share of the bonds, so a formally empty shell has one too.", "Energies are from the Fermi level, and states are counted down to −12 eV, or −17 for Al 3p. A shell may have gaps between its marks, so its centre is a mean and needn't be a level. Weight in a distant band can pull a mark far out, and the centre too.", "Densities of states are of both spins, and are converged to about 5%, except beside narrow peaks and in dips. Those at the Fermi level are averaged over about 0.1 eV, so beside a steep edge they take in its tail.", "The rest of the states lies in shells that aren't named, such as most elements' outer s, or in no orbital, as between the atoms. Most metals' empty p shells aren't projected on, so their neighbours' counts and shares take in part of that weight.", "The empty d shell of Sr is projected on for the shares, and not for the counts.", "The d shell of Sr is wide enough to take in part of the neighbours' states, so its weight at the Fermi level can be too high."], "structure": {"cell": {"a": 4.395, "b": 10.729, "c": 12.726}, "sites": [["Sr", "2a", 0, 0, 0], ["Sr", "4i", 0, 0, 0.3228], ["Pd", "2d", 0.5, 0, 0.5], ["Pd", "4h", 0, 0.2436, 0.5], ["Al", "8l", 0, 0.2895, 0.1068], ["Al", "8l", 0, 0.3333, 0.3159]], "relaxed_in": "r²SCAN", "starting_structure": "a calculated one from the Alexandria database"}, "values": {"filled_shells": {"Pd 4d": {"electrons_per_atom": 9.4, "centre_eV": -3.51, "lower_mark_eV": -4.9, "upper_mark_eV": -2.2}, "Al 3p": {"electrons_per_atom": 2.4, "centre_eV": -2.73, "lower_mark_eV": -6.4, "upper_mark_eV": -0.5}}, "states_at_the_fermi_level_per_eV_per_atom": 0.28, "mean_states_per_eV_per_atom_in_ranges_from_the_fermi_level": {"−1.5 to 0 eV": 0.45, "−0.3 to 0 eV": 0.32, "0 to 0.3 eV": 0.26, "0 to 1.5 eV": 0.38}, "shares_at_the_fermi_level_percent": {"Al 3p": 55, "Sr 4d": 24, "Pd 4d": 8, "the rest": 13}, "states_at_the_fermi_level_per_eV_per_atom_of_its_element": {"Sr 4d": 0.32, "Pd 4d": 0.11, "Al 3p": 0.27}}, "ground_state": {"method": "r²SCAN", "program": "our DFT code", "energy_above_hull_meV_per_atom": 77, "magnetic_order": "none"}, "notes_on_the_results": {"notes": ["Within 1.5 eV of the Fermi level the density of states, per eV and atom and averaged over about 0.1 eV, is highest (0.55) at the lower end of that range. Within 1.5 eV of the Fermi level it is lowest (0.26) at +0.20 eV."]}, "run_times": {"this_property": ["Our DFT code, r²SCAN single point with density of states, 2 runs (14 atoms, 9×9×9 k-mesh, 16×16×16 k-mesh for the density of states): 73 to 79 s each on 16 vCPUs (AMD EPYC).", "Of these, the runs added for the analysis of the shells (methods run: r²SCAN) used 19 vCPU-minutes.", "Of these, the runs added for the analysis of the Fermi level (methods run: r²SCAN) used 21 vCPU-minutes.", "A calculation may also rest on runs that weren't added for it."]}}